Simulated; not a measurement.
{"formula": "Na2Y3(TeO3)4Cl3", "space_group": "C2/c", "property": "effective masses", "method": {"name": "r²SCAN without spin–orbit coupling or phonons, as the bare bands' conductivity masses, averaged over each edge's carriers at 300 K", "program": "The DFT code and BoltzTraP2 26.3.1", "known_error": "We have no test on bands as narrow as its holes', whose masses depend strongly on the functional, and whose real carriers often hop as small polarons, while in our tests the electrons' masses of 12 semiconductors were 8% off HSE06's."}, "notes": ["A carrier's mass is the harmonic mean over directions.", "The distance to the next band is the least at one k-point, among the states within 0.1 eV of the edge.", "Spin–orbit coupling on its heavy atoms can change the masses markedly.", "Coordinates of k are in the reciprocal axes of the conventional cell.", "The remaining notes are on the crystal's structure and ground state.", "The gap in r²SCAN is typically 20 to 30% too narrow, by our tests."], "structure": {"cell": {"a": 23.866, "b": 5.535, "c": 16.63, "beta": 133.95}, "sites": [["Na", "8f", 0.1648, 0.2126, 0.0682], ["Y", "4e", 0, 0.7508, 0.25], ["Y", "8f", 0.001, 0.2505, 0.0852], ["Te", "8f", 0.133, 0.2022, 0.6972], ["Te", "8f", 0.1355, 0.3027, 0.404], ["Cl", "4c", 0.25, 0.25, 0], ["Cl", "8f", 0.2484, 0.2449, 0.6672], ["O", "8f", 0.067, 0.0778, 0.7117], ["O", "8f", 0.0689, 0.4448, 0.5909], ["O", "8f", 0.0708, 0.4263, 0.2574], ["O", "8f", 0.074, 0.0517, 0.3864], ["O", "8f", 0.0847, 0.0174, 0.0769], ["O", "8f", 0.0864, 0.4815, 0.9274]], "relaxed_in": "r²SCAN", "starting_structure": "a calculated one from the Materials Project"}, "values": {"electron_mass_mₑ": 1.6, "electron_masses_by_direction_mₑ": {"along b": 1.0, "at 4° from a": 1.9, "at 4° from the normal to the ab plane": 2.6}, "electron_density_of_states_mass_mₑ": 2.3, "effective_density_of_conduction_states_at_300_K_per_cm3": 8.8e+19, "conduction_bottom_at": "zone-boundary point k = (0.5, 0.5, −0.5)", "distance_to_the_next_conduction_band_eV": 0.0, "hole_mass_mₑ": 3.4, "hole_masses_by_direction_mₑ": {"along b": 1.8, "at 12° from a": 3.7, "at 12° from the normal to the ab plane": 17}, "hole_density_of_states_mass_mₑ": 5.3, "effective_density_of_valence_states_at_300_K_per_cm3": 3.1e+20, "valence_top_at": "zone-boundary point k = (0.5, 0.5, −0.5)", "distance_to_the_next_valence_band_eV": 0.0}, "ground_state": {"method": "r²SCAN", "program": "dft", "energy_above_hull_meV_per_atom": 0, "magnetic_order": "none"}, "run_times": {"this_property": ["r²SCAN single point with band energies, 6 runs (48 atoms, 12 k-points): from 19 s (bands at 25 k-points) to 2.9 min (bands at 320 k-points) on 16 vCPUs, summing to 7.5 min.", "BoltzTraP2, band interpolation and Boltzmann transport (48 atoms, 12 bands, 529 irreducible k-points): 14 s on 4 vCPUs (AMD EPYC).", "Together these used 2.0 vCPU-hours."]}}